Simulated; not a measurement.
{"formula": "Fr3Am(PO4)2", "space_group": "P-3m1", "property": "relaxed structure and formation energy", "method": {"name": "r²SCAN", "program": "dft", "known_error": "On compounds of Pa to Cm in our tests, with or without rVV10, it missed over 50 measured formation enthalpies by 0.07 to 0.08 eV per atom and 147 volumes by 2.2% on average."}, "notes": ["DFT took every step of the relaxation. No distortion of lower symmetry was looked for, except any that an order of spins or orbitals brings, so the crystal may be unstable against one.", "The values with spin–orbit coupling rest on a further run, with no atom moved and the spins started along c. All the others leave it out. With Pa to Cm we haven't tested the coupling's effect on the formation energy against measurement, and it can differ much between functionals and between programs.", "The hull is built from a list of measured and predicted phases of these elements, in the same method. Most of those were relaxed by a learned potential and then loosely by DFT, which in a few left the potential's cell as it was.", "The density takes Am's mass number as 243.", "A label such as Fr1 counts that element's sites, in the structure's order.", "Our list of phases has no other structure of this formula, so none was compared.", "Nearly all the compounds of Am and Fr from which the hull is built are copies of like elements' compounds, so a missing competing phase is likelier than usual.", "A partly filled 5f shell has several states in r²SCAN, and a calculation can end in one that is up to 0.1 eV per atom above the lowest, with another gap and another ranking of the magnetic orders. In our tests against measurement, r²SCAN bound trivalent americium too weakly, by about 0.8 eV for each Am atom, and tetravalent by 0.4. So it can make americium divalent where it really isn't.", "The moments on americium are the spins alone, without the orbital moment. In trivalent americium, the usual kind, the orbital moment cancels the spin, so americium may really have no moment.", "Francium and americium have no stable isotopes, so this crystal is radioactive.", "Its gap is called direct or indirect in the zone of the magnetic cell, which is twice as large as the crystal's primitive cell and folds its bands. r²SCAN puts the filled 5f levels of americium too high and the empty ones too low, so the real gap may be much wider than r²SCAN's, as it was by 1.5 to 2 eV in our tests of three dioxides.", "With spin–orbit coupling a gap in r²SCAN is usually too narrow, so it needn't be nearer the real one than the gap without.", "r²SCAN can choose the wrong magnetic order, or give one to a crystal that really has none."], "caution": "Some of these results are doubtful; see the notes after them.", "structure": {"cell": {"a": 5.966, "c": 8.664}, "sites": [["Fr", "1a", 0, 0, 0], ["Fr", "2d", "1/3", "2/3", 0.2344], ["Am", "1b", 0, 0, 0.5], ["P", "2d", "1/3", "2/3", 0.708], ["O", "2d", "1/3", "2/3", 0.884], ["O", "6i", 0.1916, 0.8084, 0.6475]], "relaxed_in": "r²SCAN", "before_relaxation": {"source": "a guess, made by putting other elements into another crystal's structure, with its cell estimated from like compounds, by learned potentials and a fit to DFT's volumes", "space_group": "P-3m1", "cell": {"a": 5.958, "c": 8.822}, "sites": [["Fr", "1a", 0, 0, 0], ["Fr", "2d", "1/3", "2/3", 0.229], ["Am", "1b", 0, 0, 0.5], ["P", "2d", "1/3", "2/3", 0.7153], ["O", "2d", "1/3", "2/3", 0.8908], ["O", "6i", 0.1896, 0.8104, 0.6545]]}}, "values": {"formation_energy_eV_per_atom": -2.605, "energy_above_hull_meV_per_atom": 0, "band_gap_eV": 0.84, "gap_is_direct": true, "least_direct_gap_eV": 0.84, "density_g_per_cm3": 6.85, "volume_Å3_per_atom": 19.07, "magnetic_order": "antiferromagnetic", "kind_of_order_is_decided_in_this_method": false, "net_moment_μB_per_formula_unit": 0.0, "formation_energy_with_spin_orbit_eV_per_atom": -2.616, "band_gap_with_spin_orbit_eV": 0.63, "dimensions_of_bonding": 3, "is_polar": false, "nearest_neighbours_Å": {"P–O": 1.52, "Am–O": 2.36, "Fr–O": 3.04}, "neighbours": {"Fr1": "12 O (6 at 3.59 and 6 at 3.64 Å)", "Fr2": "10 O (1 at 3.04, 6 at 3.16 and 3 at 3.59 Å) [3 more O at 3.87 Å]", "Am": "6 O at 2.36 Å [AmO₆ octahedron, angles 87 to 93°]", "P": "4 O (1 at 1.52 and 3 at 1.56 Å)", "O1": "1 P at 1.52 Å and 7 Fr (1 at 3.04 and 6 at 3.59 Å)", "O2": "1 P at 1.56 Å, 1 Am at 2.36 Å and 3 Fr (2 at 3.16 and 1 at 3.64 Å)"}, "shortest_distances_of_other_pairs_Å": {"Fr–P": 3.48, "Fr–Fr": 4.0}, "lowest_mixture_of_other_formulas": [{"formula": "Fr3PO4", "space_group": "Pnma", "share_of_atoms": 0.571, "formation_energy_eV_per_atom": -2.27, "structure_is_by_analogy": true}, {"formula": "AmPO4", "space_group": "P2_1/c", "share_of_atoms": 0.429, "formation_energy_eV_per_atom": -2.998, "structure_is_by_analogy": true}], "energy_above_that_mixture_meV_per_atom": -23}, "notes_on_the_results": {"notes": ["The lowest orders that were compared lie within 1 meV per magnetic atom of each other, so in this method the crystal would order only below about 10 K, if at all, unless other pairs of spins couple more strongly.", "Through its 6 O, Am shares corners with 6 P. Through its 4 O, P shares corners with 3 Am. That count leaves out Fr.", "The formation energy is relative to bcc Fr (a calculated form, as the solid has never been made), distorted double hcp Am (antiferromagnetic in r²SCAN, unlike the real metal), black P (measured enthalpies usually start from red P or else from white P, which lies higher) and O₂ molecules.", "The relaxed crystal is itself among the listed phases, one built by analogy with a form of Cs₃NdP₂O₈.", "The magnetic order is undecided, since the lowest states are too close to rank with confidence.", "The gap depends on the order: in r²SCAN and on the same k-points, another state, with a net moment of 6.0 μB per formula unit, has a gap that is 0.08 eV narrower.", "Spin–orbit coupling changes the gap by at most a third, and on average narrows the direct gaps by under a third of the least one, so the bands are taken not to be inverted by it. Its band edges weren't searched for again with spin–orbit coupling, so its gap with that may be too wide."]}, "run_times": {"relaxation_and_ground_state": ["r²SCAN single point, 3 runs (14 atoms, spin-polarised): from 32 s (36 k-points) to 46 s (144 k-points, light settings) on 4 vCPUs (Intel Xeon), summing to 1.9 min.", "r²SCAN single point, 6 runs (spin-polarised): from 18 s (28 atoms, 50 k-points, light settings) to 54 s (28 atoms, 72 k-points, light settings) on 16 vCPUs, summing to 3.5 min.", "r²SCAN relaxation (14 atoms, 100 k-points, spin-polarised, 5 steps): 64 s on 16 vCPUs (Intel Xeon).", "r²SCAN single point with band energies, 3 runs (28 atoms, spin-polarised): from 48 s (24 k-points, bands at 11 k-points) to 3.3 min (144 k-points, bands at 92 k-points) on 16 vCPUs (Intel Xeon), summing to 6.4 min.", "r²SCAN+SOC single point with band energies (28 atoms, 24 k-points, bands at 11 k-points): 7.5 min on 16 vCPUs (Intel Xeon).", "Together these used 5.0 vCPU-hours."]}}